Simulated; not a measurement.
{"formula": "CuSeO4·5H2O", "space_group": "P-1", "property": "relaxed structure and formation energy", "method": {"name": "r²SCAN+rVV10", "program": "dft", "known_error": "On molecular and organic crystals with hydrogen in our tests, none with a Hubbard U, it put 14 formation energies 0.1 eV per atom below their measured enthalpies, and made volumes 5% too small, on average. Its competing phases and elements may have used any of our builds. Put on one zero, their energies agreed within 0.13 meV per atom in nine of ten, but about one magnetic run in fifty ended in another state."}, "notes": ["The hull is built from a list of measured and predicted phases of these elements, in the same method. Most of those were relaxed by a learned potential and then loosely by DFT, which in a few left the potential's cell as it was.", "In our tests the cohesive energies of 22 transition metals missed by 0.4 eV per atom on average, and a compound carries its elements' errors in proportion.", "The formation energy leaves out zero-point energy, which matters with so much hydrogen.", "A label such as Cu1 counts that element's sites, in the structure's order.", "The formation energy is relative to fcc Cu, H₂ molecules, trigonal Se and O₂ molecules.", "Our list of phases has no other structure of this formula, so none was compared.", "Without a U, the gap in r²SCAN+rVV10 of a compound with moments on an open d shell can be several times too narrow.", "r²SCAN+rVV10 can choose the wrong magnetic order, or give one to a crystal that really has none."], "caution": "Some of these results are doubtful; see the notes after them.", "values": {"formation_energy_eV_per_atom": -0.985, "energy_above_hull_meV_per_atom": 0, "cohesive_energy_eV_per_atom": 3.64, "band_gap_eV": 1.62, "gap_is_direct": false, "least_direct_gap_eV": 1.63, "density_g_per_cm3": 2.7, "volume_Å3_per_atom": 8.7, "magnetic_order": "ferromagnetic", "kind_of_order_is_decided_in_this_method": false, "net_moment_μB_per_formula_unit": 1.0, "dimensions_of_bonding": 1, "is_polar": false, "nearest_neighbours_Å": {"H–O": 0.97, "Se–O": 1.64, "Cu–O": 1.91}, "neighbours": {"Cu1 and Cu2": "6 O (4 at 1.91 to 1.98 and 2 at 2.34 to 2.41 Å) [CuO₆ octahedron, uneven bonds, angles 82 to 98°]", "H1, H4, H7, H8 and H9": "1 O at 0.97 to 0.99 Å, facing 1 O at 1.75 to 1.95 Å (O–H···O 149 to 169°)", "H2, H3, H5, H6 and H10": "1 O at 0.98 to 0.99 Å, facing 1 O at 1.65 to 1.74 Å (O–H···O 165 to 176°)", "Se": "4 O (1 at 1.64, 2 at 1.65 and 1 at 1.66 Å) [SeO₄ tetrahedron]", "O1, O2, O3 and O5": "2 H at 0.97 to 0.99 Å (108 to 111° apart) and 1 Cu at 1.91 to 1.98 Å", "O4 and O6": "1 Se at 1.64 to 1.65 Å and 1 Cu at 2.34 to 2.41 Å (Se–O–Cu 126 to 134°)", "O7 and O8": "1 Se at 1.65 to 1.66 Å", "O9": "2 H at 0.98 Å (105° apart)"}, "lowest_mixture_of_other_formulas": [{"formula": "H2O", "space_group": "R-3", "share_of_atoms": 0.571, "formation_energy_eV_per_atom": -1.067, "structure_is_from": "the Materials Project"}, {"formula": "CuSeO4·H2O", "space_group": "P-1", "share_of_atoms": 0.429, "formation_energy_eV_per_atom": -0.869, "structure_is_from": "the Materials Project"}], "energy_above_that_mixture_meV_per_atom": -3}, "measured": ["Measured at an unlisted temperature: a = 6.083 Å, b = 6.226 Å, c = 10.867 Å, α = 77.14°, β = 82.20° and γ = 72.91° (Kolitsch, Acta Crystallographica, Section E, 2001; COD 2200586). The relaxed volume is 4.4% smaller. In the measured cell, the relaxed fractional coordinates put every atom but H within 0.19 Å of its measured place, and every H within 0.32 Å. A measured place of H is often rough, above all where it was found with X-rays, which hardly see H and put it too near the atom that it is bonded to.", "Measured: density 2.56 g/cm³ (triclinic, 298 K).", "Measured: density 2.559 g/cm³ (triclinic).", "Measured: formation enthalpy -466.96 kcal/mol for CuSeO4(H2O)5 (298 K).", "Measured: formation enthalpy -1951 kJ/mol for CuSeO4(H2O)5 (triclinic).", "Measured: formation enthalpy -1973.3 kJ/mol for CuSeO4(H2O)5 (single crystal, 298 K, solution calorimetry)."], "structure": {"cell": {"a": 6.063, "b": 6.101, "c": 10.633, "alpha": 77.19, "beta": 82, "gamma": 72.91}, "sites": [["Cu", "1a", 0, 0, 0], ["Cu", "1g", 0, 0.5, 0.5], ["H", "2i", 0.0762, 0.1883, 0.7041], ["H", "2i", 0.1281, 0.3024, 0.0851], ["H", "2i", 0.1475, 0.6377, 0.8886], ["H", "2i", 0.2279, 0.6067, 0.6477], ["H", "2i", 0.2273, 0.7802, 0.5116], ["H", "2i", 0.32, 0.1863, 0.8689], ["H", "2i", 0.3044, 0.9073, 0.3071], ["H", "2i", 0.3209, 0.177, 0.6245], ["H", "2i", 0.3412, 0.0871, 0.3805], ["H", "2i", 0.4182, 0.9032, 0.8891], ["Se", "2i", 0.3879, 0.5072, 0.2147], ["O", "2i", 0.0125, 0.727, 0.9366], ["O", "2i", 0.153, 0.2101, 0.6172], ["O", "2i", 0.1336, 0.6925, 0.5753], ["O", "2i", 0.2097, 0.7713, 0.1838], ["O", "2i", 0.2786, 0.0372, 0.889], ["O", "2i", 0.3346, 0.3821, 0.3648], ["O", "2i", 0.3439, 0.4657, 0.8004], ["O", "2i", 0.3729, 0.3437, 0.1134], ["O", "2i", 0.3762, 0.9187, 0.3813]], "relaxed_in": "r²SCAN+rVV10", "before_relaxation": {"source": "a measured one from the Crystallography Open Database", "space_group": "P-1", "cell": {"a": 6.083, "b": 6.226, "c": 10.867, "alpha": 77.14, "beta": 82.2, "gamma": 72.91}, "sites": [["Cu", "1a", 0, 0, 0], ["Cu", "1g", 0, 0.5, 0.5], ["H", "2i", 0.085, 0.194, 0.675], ["H", "2i", 0.089, 0.278, 0.089], ["H", "2i", 0.13, 0.661, 0.895], ["H", "2i", 0.222, 0.614, 0.63], ["H", "2i", 0.226, 0.751, 0.518], ["H", "2i", 0.319, 0.156, 0.883], ["H", "2i", 0.32, 0.916, 0.323], ["H", "2i", 0.322, 0.149, 0.632], ["H", "2i", 0.341, 0.066, 0.376], ["H", "2i", 0.384, 0.93, 0.903], ["Se", "2i", 0.3802, 0.5085, 0.2135], ["O", "2i", 0.0168, 0.7441, 0.9235], ["O", "2i", 0.147, 0.2164, 0.618], ["O", "2i", 0.1477, 0.6819, 0.5707], ["O", "2i", 0.1984, 0.7631, 0.1812], ["O", "2i", 0.2886, 0.0372, 0.9047], ["O", "2i", 0.3251, 0.3907, 0.3606], ["O", "2i", 0.3566, 0.462, 0.8006], ["O", "2i", 0.3676, 0.3438, 0.1179], ["O", "2i", 0.3761, 0.927, 0.3778]]}}, "notes_on_the_results": {"notes": ["DFT reaches this structure both by itself and after a learned potential has taken the relaxation's first steps. No distortion of lower symmetry was looked for, except any that an order of spins or orbitals brings, so the crystal may be unstable against one.", "Another state ties with parallel spins, which are shown by convention.", "The lowest orders that were compared lie within 1 meV per magnetic atom of each other, so in this method the crystal would order only below about 10 K, if at all, unless other pairs of spins couple more strongly.", "Through its 6 O, each Cu shares corners with 2 Se. Through its 4 O, Se shares corners with 2 Cu.", "The strongest bonds, judged by their lengths, form chains and separate H₂O groups, and the shortest contact between those is H–O at 1.65 Å. That joins two of one kind of part, and not parts of different kinds. Between atoms other than H it is O–O at 2.64 Å.", "The relaxed crystal is itself among the listed phases, one from the Materials Project, and the Materials Project or the COD lists a sample in its space group.", "The magnetic order is undecided, since the lowest states are too close to rank with confidence.", "The band gap is indirect, from the zone-boundary point k = (0, 0.5, 0.5) to the zone-boundary point k = (0.5, 0.5, 0.5). Both edges of the gap belong to the minority spin. The least direct gap within one spin lies at the zone-boundary point k = (0.5, 0.5, 0). Here k is in the reciprocal axes of the conventional cell."]}, "run_times": {"relaxation_and_ground_state": ["The learned potential PET-MAD, first guess at the structure, which DFT may not use (42 atoms): 25 s on 4 vCPUs (AMD EPYC).", "r²SCAN+rVV10 single point, 22 runs: from 9 s (42 atoms, 32 k-points, spin-polarised, light settings) to 28 s (84 atoms, 16 k-points, spin-polarised, light settings) on 16 vCPUs (AMD EPYC), summing to 6.1 min.", "r²SCAN+rVV10 relaxation, 6 runs (spin-polarised): from 22 s (42 atoms, 18 k-points, 10 steps) to 66 s (84 atoms, 60 k-points, 2 steps) on 16 vCPUs, summing to 4.2 min.", "r²SCAN+rVV10 single point with band energies, 2 runs (42 atoms, 120 k-points, spin-polarised): 45 s (bands at 69 k-points) and 56 s (bands at 107 k-points) on 16 vCPUs (AMD EPYC).", "Together these used 3.2 vCPU-hours."]}}